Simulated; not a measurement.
{"formula": "ZrTiBi", "space_group": "I4/mmm", "property": "magnetic moments under pressure", "method": {"name": "r²SCAN, from cells of slightly less and more volume with the shape and atoms relaxed, at 0 K", "program": "dft", "known_error": "In our tests of r²SCAN on three strongly magnetic metals, the net moment's fall with pressure was within 12% of the measured one in two of them, but three times too small in YFe₂, and in 29 crystals whose d ln m/d ln V was 1 or more, another meta-GGA found no magnetic order in half, and typically differed by a factor of two in the rest."}, "notes": ["The values leave out spin–orbit coupling."], "caution": "The crystal's structure or ground state is in some doubt; see the notes after the results.", "values": {"log_moment_slope_with_log_volume": 2.15, "hydrostatic_bulk_modulus_GPa": 104}, "structure": {"cell": {"a": 4.101, "c": 15.692}, "sites": [["Zr", "4e", 0, 0, 0.1757], ["Ti", "4c", 0, 0.5, 0], ["Bi", "4e", 0, 0, 0.367]], "relaxed_in": "r²SCAN", "starting_structure": "a calculated one from the Open Quantum Materials Database"}, "ground_state": {"method": "r²SCAN", "program": "dft", "energy_above_hull_meV_per_atom": 9, "magnetic_order": "antiferromagnetic"}, "notes_on_the_results": {"notes": ["With 2% less and more volume (steps of 0.02 in ln V), and the shape and atoms relaxed, in the same magnetic order, the pressure changes by +2.18 and −1.99 GPa, which is a bulk modulus of 104 GPa. Each 1% of volume changes a by 0.37% and c by 0.26%.", "The integral of the spin density's size, which is 0.36 μB per atom, changes by −4.22% when squeezed and by +4.37% when stretched, so d ln m/d ln V is 2.15.", "The remaining notes are on the crystal's structure and ground state.", "Only some starts reach its moments, and DFT often gives such a metal moments that the real one lacks, so this one's may not be real.", "In its magnetic order, a distortion strains the crystal by up to 0.4%, which is averaged out in the structure that is given."]}, "run_times": {"this_property": ["r²SCAN relaxation in a fixed cell, 6 runs (12 atoms, 420 k-points, spin-polarised): from 51 s (2 steps) to 72 s (4 steps) on 16 vCPUs (AMD EPYC), summing to 6.1 min."]}}